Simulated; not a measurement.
{"formula": "LaNi4Si", "space_group": "Cmmm", "property": "surface energy and work function", "of": {"face": "(0 0 1)", "terminations": ["LaNi2, with Ni2Si at 1.98 Å beneath it as cut", "Ni2Si, with LaNi2 at 1.98 Å beneath it as cut"]}, "method": {"name": "r²SCAN on a slab", "program": "dft", "known_error": "In our r²SCAN tests, work functions were 0.2 eV too low on average and up to 0.7 (37 faces of 16 crystals), and five elements' mean surface energies within 21% of measurement; compounds' are untested."}, "notes": ["The slab has no spin, so any moment that Ni would take up at the face is left out.", "The surface stress is rough: in our test on one face of a metal, it went from 0.8 to 1.9 N/m with the mesh and the thickness.", "The slab's two sides differ, so its energy and stress are their means, and any pair of numbers is in the order of the terminations.", "The slab is bare and stoichiometric. A learned potential (PET-OMat) chose its cut and starting positions, from which r²SCAN relaxed it, with its middle held. A reconstruction may have been missed, and no other thickness was tried."], "structure": {"cell": {"a": 5.213, "b": 8.218, "c": 3.957}, "sites": [["La", "2a", 0, 0, 0], ["Ni", "4f", 0.25, 0.25, 0.5], ["Ni", "4i", 0, 0.342, 0], ["Si", "2c", 0.5, 0, 0.5]], "relaxed_in": "r²SCAN", "starting_structure": "a calculated one from the Materials Project", "slab": {"atoms": 24, "thickness_A": 15.8, "surface_cell": {"a": 4.87, "b": 4.87, "gamma": 115.2}}}, "values": {"mean_surface_energy_J_per_m2": 1.88, "work_function_eV": [3.25, 4.96], "mean_tensile_surface_stress_averaged_over_directions_N_per_m": 2.6, "outer_atoms_move_out_from_slab_middle_A": [{"La": 0.23, "Ni": -0.1}, {"Ni": -0.09, "Si": -0.03}]}, "ground_state": {"method": "r²SCAN", "program": "dft", "energy_above_hull_meV_per_atom": 0, "magnetic_order": "none"}, "notes_on_the_results": {"notes": ["The cut breaks 18.7 La–Ni (3.14 Å), 18.7 Ni–Ni (2.49 Å), 9.3 La–Si (3.27 Å), 9.3 Ni–Si (2.37 Å) and 4.7 La–La (3.96 Å) bonds per nm², for the two new faces together."]}, "run_times": {"this_property": ["The learned potential PET-OMat, first guess at the structure, which DFT may not use (6 atoms): 9 s on 4 vCPUs (Intel Xeon).", "The learned potential PET-OMat, screening and relaxations of candidate slabs, 3 runs (at most 112 atoms): from 44 s (1 face) to 2.0 min (12 faces) on 16 vCPUs, summing to 3.7 min.", "r²SCAN relaxation in a fixed cell, 4 runs (cell with vacuum): from 34 s (24 atoms, 64 k-points, 4 steps) to 1.7 min (48 atoms, 36 k-points, 5 steps) on 16 vCPUs (AMD EPYC), summing to 4.2 min.", "r²SCAN single point, 8 runs: from 12 s (6 atoms, 2,448 k-points) to 1.7 min (24 atoms, 168 k-points, cell with vacuum) on 16 vCPUs (AMD EPYC), summing to 5.5 min.", "Together these used 3.6 vCPU-hours.", "These runs were for 4 cuts of its faces together."]}}